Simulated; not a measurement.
{"formula": "Zr(HPO4)2·H2O", "space_group": "P2_1/c", "property": "point defect", "of": {"defect": "Cl on O's site", "site": ["O", "4e", 0.2642, 0.7258, 0.766]}, "method": {"name": "r²SCAN+rVV10 supercell at one k-point, searched from several starting structures in PBEsol, corrected for its size, and set against HSE06's band edges", "program": "VASP 6.6.1, with our DFT code for the band edges and the permittivity, and pydefect 0.10.1 for the correction"}, "notes": ["Only the nearest neighbours are listed, so longer bonds may be left out.", "The remaining notes are on the crystal's structure and ground state.", "The gap in r²SCAN+rVV10 is typically 20 to 30% too narrow, by our tests."], "caution": "Some of these results are doubtful; see the notes after them.", "values": {"stable_charges": null, "transition_levels": null, "formation_energy_with_fermi_level_at_valence_band_top_eV": null, "formation_energy_with_fermi_level_in_mid_gap_eV": null}, "structure": {"cell": {"a": 8.9, "b": 5.168, "c": 16.02, "beta": 111.43}, "sites": [["Zr", "4e", 0.24, 0.2455, 0.487], ["H", "4e", 0.1635, 0.0747, 0.2412], ["H", "4e", 0.2012, 0.6153, 0.2521], ["H", "4e", 0.3114, 0.7207, 0.831], ["H", "4e", 0.4251, 0.7374, 0.7307], ["P", "4e", -0.0044, 0.7452, 0.3827], ["P", "4e", 0.4718, 0.7393, 0.6067], ["O", "4e", 0.0504, 0.0251, 0.4017], ["O", "4e", 0.1025, 0.238, 0.2211], ["O", "4e", 0.1149, 0.1637, 0.0686], ["O", "4e", 0.1405, 0.5631, 0.406], ["O", "4e", 0.2642, 0.7258, 0.766], ["O", "4e", 0.3274, 0.5835, 0.0625], ["O", "4e", 0.3785, 0.1633, 0.4091], ["O", "4e", 0.4324, 0.038, 0.0723], ["O", "4e", 0.482, 0.2466, 0.7896]], "relaxed_in": "r²SCAN+rVV10", "starting_structure": "a calculated one from the Materials Project"}, "ground_state": {"method": "r²SCAN+rVV10", "program": "our DFT code", "energy_above_hull_meV_per_atom": 0, "magnetic_order": "none"}, "notes_on_the_results": {"notes": ["The perfect crystal gains by a distortion that a defect or a carrier set off in another calculation, so it is probably unstable at 0 K, and these numbers are for the undistorted form.", "Charges from +1 to −1 were calculated, in a supercell of 128 atoms whose images lie 10.3 Å apart. There, at one mean-value k-point, away from Γ, VASP relaxed 14 defect structures with PBEsol, and then, with r²SCAN+rVV10, the best at each charge that the defect held. A relaxation stops, often at its first step in the second functional, once it is predicted to gain under 4 meV more in the first or 8 meV in the second, and that gain is counted. One that runs out of steps may have up to 50 meV left. The size correction (after Kumagai and Oba) uses a static permittivity of 5.5 to 8.4 by axis. Of three sites it is on the one that is lowest at a charge of +1, by 1.03 and 1.09 eV in PBEsol. Its other charges were started only there, and on another site its levels may differ. Of the nine sites that O has, only three were calculated.", "The band edges are HSE06's, by our DFT code, 6.8 eV apart. Aligned by the mean electrostatic potential, HSE06's valence-band top lies 0.84 eV below r²SCAN+rVV10's, and its conduction-band bottom 0.43 eV above r²SCAN+rVV10's, whose gap is 5.56 eV with the supercell's settings. Unless it is said below, a deep level stays put while those edges move, so its depth changes by that edge's shift.", "The defect's levels aren't settled, since at a charge of −1 the whole cell rearranged.", "The study goes on without counting those runs of the defect, so none of the numbers below is settled. As the Fermi level rises through the gap, the defect's charge goes from +1 to −1. (+1/−1) lies 4.27 eV above the valence-band top and 2.56 eV below the conduction-band bottom. It takes more than one electron at once (negative U), and there the charge 0 lies 1.65 eV higher.", "At a charge of +1, it has 3 H at 1.77 to 2.07 Å, where O had 4 H at 0.97 to 1.76 Å (of which 1 H is now 2.20 Å away), and lies 0.3 Å off the site, and 2 H atoms have moved 1.4 to 1.6 Å away from the defect's site. At a charge of −1, it has 2 H at 1.80 Å, where O had 4 H at 0.97 to 1.76 Å (of which 2 H are now 2.27 to 3.01 Å away), and lies 0.3 Å off the site, and one H atom has moved 2.3 Å off its site.", "Formation energy, not settled: 1.40 eV with the Fermi level in mid-gap (−2.02 eV at the valence-band top and −0.31 eV at the conduction-band bottom), under the conditions of growth that favour the defect most, with chemical potentials, counted from the elements at 0 K, of −1.20 eV for Cl and −1.90 eV for O, in equilibrium with Cl₂ gas at 1000 K and 1 bar, H₂ gas at 1000 K and 1 bar and solid ZrP₂O₇ (structure by analogy). Where the energy is below zero, the defect would form until it had moved the Fermi level.", "At a charge of −1 at least one starting structure didn't settle, or rearranged the whole cell, and is left out.", "The remaining notes are on the crystal's structure and ground state.", "Learned potentials relaxed some other structures of this formula and put them higher, and DFT didn't calculate them, so one may still be lower."], "on_the_method": {"known_error": "Twenty donors' levels were 0.15 eV from measured ones on average, but the seven deeper than 0.1 eV were 0.4 off and the worst 1.4; formation energies were 0.5 eV off for Schottky and Frenkel pairs, nearly all in halides, and a like calculation of neutral oxygen vacancies was 0.8 eV off."}}, "run_times": {"this_property": ["Our DFT code, r²SCAN single point, 2 runs (64 atoms): 8 s (18 k-points) and 14 s (60 k-points) on 16 vCPUs (AMD EPYC).", "Our DFT code, r²SCAN single point with band energies, 3 runs (64 atoms): from 18 s (32 k-points, bands at 4 k-points) to 28 s (18 k-points, bands at 43 k-points) on 16 vCPUs, summing to 67 s.", "Our DFT code, HSE06 single point with band energies (64 atoms, 8 k-points, bands at 1 k-point): 7.8 min on 16 vCPUs (Intel Xeon).", "Our DFT code, r²SCAN DFPT Γ-point phonons, permittivity and Born charges with their ground state (64 atoms, 18 k-points, further k-points of its own for the field's response): 2.4 min on 16 vCPUs (AMD EPYC).", "pydefect, finite-size charge corrections, 14 runs: 2 to 3 s each on 4 vCPUs (AMD EPYC), summing to 38 s.", "Its runs, timed or not, include those on the perfect crystal, and any on an element, but not those behind its hull of competing phases."]}}